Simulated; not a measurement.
{"formula": "Ni6AsP", "space_group": "Amm2", "property": "plasma frequency and Fermi velocity", "method": {"name": "r²SCAN", "program": "The DFT code and BoltzTraP2 26.3.1", "known_error": "In our tests on 28 metals, its plasma frequencies missed the measured ones by 13% in the median and were mostly too high, most of all in the magnets Fe and FeSn, at 1.7 and 2.6 times the measured."}, "notes": ["BoltzTraP2 interpolated the bands from 7424 irreducible k-points. The sums over the Fermi surface are at 300 K, without spin–orbit coupling. The plasma frequency is Drude's, unscreened. All electrons are taken to have one mean free path λ, which isn't calculated. Correlations that make electrons heavier are left out."], "values": {"plasma_frequency_eV": 3.98, "rms_fermi_velocity_1e5_m_per_s": 3.08, "resistivity_times_mean_free_path_1e-16_ohm_m2": 10.4, "lowest_plasma_frequency_eV": 3.34, "highest_plasma_frequency_eV": 4.73, "resistivity_times_mean_free_path_along_best_axis_1e-16_ohm_m2": 8.21, "resistivity_times_mean_free_path_along_worst_axis_1e-16_ohm_m2": 13.5}, "structure": {"cell": {"a": 3.519, "b": 6.431, "c": 7.829}, "sites": [["Ni", "2a", 0, 0, 0], ["Ni", "2b", 0.5, 0, 0.2171], ["Ni", "4d", 0, 0.1961, 0.7208], ["Ni", "4e", 0.5, 0.2231, 0.4883], ["As", "2a", 0, 0, 0.4153], ["P", "2b", 0.5, 0, 0.8159]], "relaxed_in": "r²SCAN", "starting_structure": "a calculated one from the Alexandria database"}, "ground_state": {"method": "r²SCAN", "program": "dft", "energy_above_hull_meV_per_atom": 76, "magnetic_order": "none"}, "notes_on_the_results": {"notes": ["The plasma frequency is 4.73 eV along a, 3.75 along c and 3.34 along b, with a root mean square of 3.98. On their own k-mesh, these sums have 0.71 states per eV and atom at the Fermi level.", "The resistivity times λ is 8.21 × 10⁻¹⁶ Ω m² along a, 10.7 along c and 13.5 along b, with a harmonic mean of 10.4."]}, "run_times": {"this_property": ["r²SCAN single point with band energies (8 atoms, 512 k-points, bands at 138 k-points): 29 s on 4 vCPUs (AMD EPYC).", "r²SCAN single point with band energies, 15 runs (8 atoms, 512 k-points): from 14 s (bands at 320 k-points) to 35 s (bands at 1,237 k-points) on 16 vCPUs (AMD EPYC), summing to 6.1 min.", "BoltzTraP2, band interpolation and Boltzmann transport, 4 runs (8 atoms, 6 bands): from 4 s (138 irreducible k-points) to 44 s (2,650 irreducible k-points) on 4 vCPUs (Intel Xeon), summing to 59 s.", "BoltzTraP2, band interpolation and Boltzmann transport (8 atoms, 6 bands, 7,424 irreducible k-points): 2.9 min on 32 vCPUs (Intel Xeon).", "Together these used 3.3 vCPU-hours."]}}